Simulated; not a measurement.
{"formula": "Bi2TeSCl2", "space_group": "P3m1", "property": "refractive index and optical absorption", "method": {"name": "r²SCAN+rVV10 by independent particles, moved to HSE06's gap, without excitons, local fields, phonons or spin–orbit coupling", "program": "dft", "known_error": "In our test on PbTe, whose gap spin–orbit coupling nearly closes, this method falsely made it a solar cell of 28% efficiency."}, "notes": ["Local fields would lower the index and the absorption most for light polarised perpendicular to its layers. In our tests on four layered semiconductors, that index less the one within the layers was 0.2 to 0.6 too high, so a large birefringence may be half the real one, and a small one many times too small or of the wrong sign. If p, d or f levels of Bi and Te form a band edge, spin–orbit coupling mixes them, which can brighten a weak or forbidden transition, though not one that parity forbids, and can shrink the spread between polarisations.", "The onsets share the error of HSE06's gap. In our tests on 56 compounds of Tl, Pb or Bi, HSE06 without spin–orbit coupling missed the measured gap by 0.5 eV on average, and was usually too wide.", "The remaining notes are on the crystal's structure and ground state.", "The ground state's two gaps alone don't show whether spin–orbit coupling has inverted the bands.", "Without spin–orbit coupling, the gap in r²SCAN+rVV10 of a compound of Pb, Bi or Po can be far wider than the real one, as it is in PbTe and Bi₂Te₃.", "With spin–orbit coupling a gap in r²SCAN+rVV10 is usually too narrow, unless the bands are inverted, so it needn't be nearer the real one than the gap without."], "caution": "Some of these results are doubtful; see the notes after them.", "structure": {"cell": {"a": 4.14, "c": 12.312}, "sites": [["Bi", "1a", 0, 0, 0], ["Bi", "1b", "1/3", "2/3", 0.4677], ["Te", "1a", 0, 0, 0.6142], ["S", "1b", "1/3", "2/3", 0.1084], ["Cl", "1c", "2/3", "1/3", 0.329], ["Cl", "1c", "2/3", "1/3", 0.8596]], "relaxed_in": "r²SCAN+rVV10", "starting_structure": "a calculated one from the Open Quantum Materials Database"}, "values": {"refractive_index_at_long_wavelengths": 2.84, "electronic_permittivity": 8.04, "refractive_index_at_589_nm": 3.18, "refractive_index_at_589_nm_by_polarisation": {"across c": 3.33, "along c": 2.86}, "birefringence_at_long_wavelengths": 0.296, "birefringence_at_589_nm": 0.475, "abbe_number": null, "onset_of_direct_absorption_at_1_per_μm_eV": 1.67, "onset_above_band_gap_eV": 0.09, "onset_of_direct_absorption_at_10_per_μm_eV": 2.77, "direct_absorption_at_589_nm_per_μm": 1.0, "efficiency_of_an_ideal_solar_cell_0.5_μm_thick_by_direct_absorption_percent": 20.9}, "ground_state": {"method": "r²SCAN+rVV10", "program": "dft", "energy_above_hull_meV_per_atom": 39, "magnetic_order": "none"}, "notes_on_the_results": {"notes": ["Spin–orbit coupling takes much of HSE06's gap, so this spectrum, which lacks it, may be far from the real one.", "Every transition is moved up by 0.34 eV, which makes the least direct gap 1.66 eV, as in HSE06. The band gap in HSE06 is 1.58 eV, and without phonons nothing is absorbed between the two.", "The transition across r²SCAN+rVV10's least direct gap, at A, is weak: its Kane energy 2|p|²/m is 0.02 eV, as a mean over polarisations (0.04 across c and 0.00 along c). That is summed over the 2 transitions within about 0.03 eV of the lowest. The first transition at that point whose mean Kane energy is 1 eV or more lies 1.08 eV higher.", "Some polarisation reaches 1 per μm at 1.66 eV, and at 2.32 eV all of them do, a spread of 0.66 eV. By axis, it is first reached at 2.32 eV across c and 1.66 eV along c. In between, the strongest absorption falls back to 1.4 per μm, at 2.18 eV.", "Up to 9 eV, the mean ε₂, smoothed by 0.1 eV, has peaks of 14 at 4.2 eV, 18 at 5.0 eV and 2.3 at 8.0 eV.", "Light of 589 nm lies above the direct gap, so the index there is the real part of a complex one, which we haven't tested and which can change fast with the wavelength. The mean index rises by 0.3867 from 656 to 486 nm, for an Abbe number of 5.7, which doesn't count, since the crystal absorbs at or near those wavelengths.", "Sunlight (AM1.5G) offers 26.0 mA/cm² above the band gap of 1.58 eV, of which a film 500 nm thick on a mirror, with no reflection at its front, absorbs 17.8 by direct transitions. With only the radiative loss of a perfect absorber with that gap, a film's efficiency would be 20.9%.", "Spin–orbit coupling, which is left out, narrows the least direct gap by 1.06 eV, and may move the onsets by as much. The absorption at 589 nm could then be much stronger. A solar cell's efficiency could be far from this one."]}, "run_times": {"this_property": ["HSE06 single point with band energies (6 atoms, 144 k-points, bands at 2 k-points): 66 s on 16 vCPUs (Intel Xeon).", "r²SCAN+rVV10 single point with independent-particle optics (6 atoms, 144 k-points, 66 bands, k·p interpolation between the k-points): 30 s on 4 vCPUs (Intel Xeon).", "r²SCAN+rVV10 single point with independent-particle optics (6 atoms, 144 k-points, 1 k-point for the optics, 11 empty bands): 26 s on 4 vCPUs (Intel Xeon).", "Together these used 21 vCPU-minutes."]}}